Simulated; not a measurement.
{"material": "Pm-3m Cu₃Au(111) on Pbcn Mo₂C(010)", "family": "joints between two conductors", "design": {"substrate": "Mo2C", "film": "Cu3Au", "fit": 1}, "method": "One abrupt interface between two stoichiometric slabs in vacuum, at 0 K, with the film strained to the substrate. Indices are on the axes of each space group's standard setting. Each crystal was relaxed beforehand in r²SCAN+rVV10 in VASP. The learned potential PET-MAD ranked its faces and endings, and with D3 chose the arrangement, and but for magnetic metals and some other magnets set the film's thinning and inner displacements and each slab's far face, which DFT holds as they are. r²SCAN+rVV10 in our DFT code (PAW, 480 eV, dipole correction) relaxed up to 6 Å on each side of the interface, and the same atoms of each slab alone, for up to three pairs of endings. The values are those of the pair with the highest work of separation less the cost of its two cuts, which is the potential's less what the bare slabs gain in DFT.", "check_against_measurements": {"summary": "The works were compared with published values for 30 pairs. The 6 pairs of solid elements, whose values rest on estimated surface energies, were 0.27 J/m² off (root mean square), but the 24 of a metal on a carbide, nitride or boride, mostly measured as liquid drops and then raised by 28% (the median by which the solid metals' calculated surface energies exceed their liquids' measured surface tensions), were 1.3 J/m² too high on average, and their differences hardly beat predicting none (1.15 against 1.26 J/m²). The work functions of 41 faces, nearly all of elements, were 0.31 eV off, and 0.11 eV too low on average. Works between other compounds, and the distance, are unchecked. About a fifth of the library was added after this comparison: most of its magnets, ordered alloys and semimetals, every crystal of over 24 atoms, and those with Pr, Nd or a noble gas.", "properties": {"work of separation": {"bar": "missed, with an error in a change of 1.18 J/m², against a bar of 0.45 and 1.44 for predicting no change", "least_change_taken_as_resolved": "1.45 J/m²"}, "contact potential": {"bar": "missed, with an error in a change of 0.41 eV, against a bar of 0.30 and 0.82 for predicting no change", "least_change_taken_as_resolved": "0.45 eV"}}}, "warnings": ["Nothing tests how far the two crystals would react in time, or whether this interface could be grown. Other faces, endings or oxygen contents can give very different values."], "substrate": {"formula": "Mo2C", "space_group": "Pbcn", "lattice_lengths_A": [4.721, 6.046, 5.207], "face": "(010)", "cells_in_the_ending": 1, "outer_planes_before_relaxing": "Mo₂C, Mo₂C at 1.5 Å", "on_the_relaxed_bare_face": "each element's outermost atom lies at a depth of 0.0 Å for C and 0.2 Å for Mo", "bare_work_function_eV": 4.41}, "film": {"formula": "Cu3Au", "space_group": "Pm-3m", "lattice_lengths_A": [3.726, 3.726, 3.726], "face": "(111)", "cells_in_the_ending": 1, "outer_planes_before_relaxing": "Cu₃Au, Cu₃Au at 2.2 Å", "on_the_relaxed_bare_face": "each element's outermost atom lies at a depth of 0.0 Å for Au and 0.1 Å for Cu", "note": "The lattice lengths are the unstrained crystal's, and the bare levels the strained film's.", "bare_work_function_eV": 4.94}, "fit": "2 cells of Cu₃Au(111) on 2 of Mo₂C(010), with [10-1] along [001], in 49.2 Å² and 96 atoms; the film is strained by +3.5% and −1.2% in the plane and −0.7% along its normal", "values": {"work_of_separation_J_per_m2": 3.59, "shortest_distance_across_A": 1.99, "contact_potential_eV": 0.53}, "standard_errors": {}, "definitions": {"work_of_separation_J_per_m2": "The energy to part the interface into two relaxed slabs, with the film still strained.", "shortest_distance_across_A": "The shortest distance between an atom of the substrate and one of the film.", "contact_potential_eV": "The film's work function less the substrate's, on the bare faces that join."}, "search": ["the learned potential PET-MAD, with D3's dispersion, relaxed 32 placings of 2 pairs of endings, and has a work of separation of 3.62 J/m² for this one", "Mo₂C ends, before relaxing and in one cell of its face, in Mo₂C, Mo₂C at 1.5 Å", "Cu₃Au ends, before relaxing and in one cell of its face, in Cu₃Au, Cu₃Au at 2.2 Å"], "other_endings": ["in the same DFT with Mo₂C ending in another arrangement of the same planes, which ranks 0.26 J/m² behind: contact potential +0.75 eV and work of separation 3.32 J/m², with a bare work function of 4.19 eV for Mo₂C and Cu–C nearest across (its joined cell's furthest atom, of Cu, moved 0.46 Å)"], "bonding": "shortest distance across 1.99 Å (Cu–C, the film's atom first); contacts within 1.17 times their covalent radii and 0.7 Å of both atoms' shortest: Cu–C 4.1 per nm² at 1.99 Å, Cu–Mo 14.2 per nm² at 2.59–3.27 Å, Au–Mo 6.1 per nm² at 2.67–3.18 Å", "structure": {"cell_A": [[0.0, 5.207, 0.0], [-9.442, 0.0, 0.0], [0.0, 0.0, 38.4]], "symbols": "Mo Mo C C Mo Mo Mo Mo C C Mo Mo Mo Mo C C Mo Mo Mo Mo C C Mo Mo Mo Mo C C Mo Mo Mo Mo C C Mo Mo Mo Mo C C Mo Mo Mo Mo C C Mo Mo Cu Cu Cu Au Cu Cu Cu Au Cu Cu Cu Au Cu Cu Cu Au Cu Cu Cu Au Cu Cu Cu Au Cu Cu Cu Au Cu Cu Cu Au Cu Cu Cu Au Cu Cu Cu Au Cu Cu Cu Au Cu Cu Cu Au", "substrate_atoms": 48, "positions_from_the_learned_potential_A": [[-3.33, 4.79, 7.76], [-1.38, 3.02, 7.76], [-2.36, 1.3, 7.54], [-4.72, 3.91, 9.07], [-3.51, 2.19, 9.13], [-1.21, 0.41, 9.13], [-1.2, 3.01, 10.59], [-3.53, 4.8, 10.59], [-4.72, 1.3, 10.62], [-2.36, 3.9, 12.13], [-1.15, 0.41, 12.13], [-3.57, 2.19, 12.13], [-3.56, 4.8, 13.61], [-1.16, 3.01, 13.61], [-2.36, 1.3, 13.61], [-4.73, 3.9, 15.1], [-3.52, 2.18, 15.17], [-1.21, 0.42, 15.16], [-1.2, 3.02, 16.56], [-3.52, 4.79, 16.56], [-4.73, 1.3, 16.7], [-2.36, 3.9, 18.1], [-1.36, 0.44, 18.02], [-3.35, 2.15, 18.03], [-8.05, 4.79, 7.76], [-6.1, 3.02, 7.76], [-7.08, 1.3, 7.54], [-9.44, 3.91, 9.07], [-8.23, 2.19, 9.13], [-5.93, 0.41, 9.13], [-5.92, 3.01, 10.59], [-8.25, 4.8, 10.59], [-0.0, 1.3, 10.62], [-7.08, 3.9, 12.13], [-5.88, 0.41, 12.13], [-8.29, 2.19, 12.13], [-8.28, 4.8, 13.6], [-5.88, 3.01, 13.61], [-7.08, 1.3, 13.61], [-9.44, 3.91, 15.1], [-8.22, 2.2, 15.17], [-5.94, 0.42, 15.18], [-5.93, 3.03, 16.57], [-8.23, 4.8, 16.56], [-9.43, 1.31, 16.69], [-7.07, 3.92, 18.11], [-6.07, 0.46, 18.08], [-8.1, 2.19, 18.07], [-0.55, 1.16, 30.75], [-3.04, 2.51, 30.75], [-0.55, 3.85, 30.75], [-2.94, 5.11, 30.86], [-3.77, 1.19, 28.69], [-1.44, 5.11, 28.69], [-3.77, 3.82, 28.68], [-1.43, 2.5, 28.68], [-2.26, 3.81, 26.57], [-9.34, 2.51, 26.57], [-2.26, 1.2, 26.57], [-9.34, 5.11, 26.57], [-0.74, 1.2, 24.46], [-3.11, 2.51, 24.46], [-0.72, 3.82, 24.46], [-3.08, 5.11, 24.43], [-3.95, 1.24, 22.35], [-1.55, 5.1, 22.3], [-3.9, 3.82, 22.28], [-1.57, 2.53, 22.36], [-2.37, 3.84, 20.1], [-0.09, 2.49, 20.2], [-2.42, 1.2, 20.31], [-4.84, 2.51, 20.2], [-5.27, 3.76, 30.75], [-7.76, 5.11, 30.75], [-5.27, 1.25, 30.75], [-7.66, 2.51, 30.86], [-8.49, 3.79, 28.69], [-6.16, 2.5, 28.69], [-8.49, 1.22, 28.68], [-6.15, 5.11, 28.68], [-6.98, 1.21, 26.57], [-4.62, 5.11, 26.57], [-6.98, 3.8, 26.57], [-4.62, 2.5, 26.57], [-5.44, 3.81, 24.46], [-7.8, 5.1, 24.44], [-5.46, 1.18, 24.46], [-7.82, 2.5, 24.47], [-8.61, 3.76, 22.3], [-6.27, 2.51, 22.39], [-8.67, 1.17, 22.4], [-6.27, 5.09, 22.31], [-7.19, 1.32, 20.36], [-4.59, 5.12, 20.2], [-7.1, 3.86, 20.11], [-9.39, 5.1, 20.22]], "relaxed_positions_A": [[-3.33, 4.79, 7.76], [-1.38, 3.02, 7.76], [-2.36, 1.3, 7.54], [-4.72, 3.91, 9.07], [-3.51, 2.19, 9.13], [-1.21, 0.41, 9.13], [-1.2, 3.01, 10.59], [-3.53, 4.8, 10.59], [-4.72, 1.3, 10.62], [-2.36, 3.9, 12.13], [-1.15, 0.41, 12.13], [-3.57, 2.19, 12.13], [-3.56, 4.79, 13.62], [-1.17, 3.02, 13.62], [-2.36, 1.3, 13.61], [-4.73, 3.9, 15.11], [-3.52, 2.18, 15.16], [-1.2, 0.43, 15.16], [-1.19, 3.02, 16.58], [-3.54, 4.79, 16.58], [-4.74, 1.3, 16.73], [-2.37, 3.9, 18.15], [-1.38, 0.43, 18.06], [-3.35, 2.15, 18.06], [-8.05, 4.79, 7.76], [-6.1, 3.02, 7.76], [-7.08, 1.3, 7.54], [-9.44, 3.91, 9.07], [-8.23, 2.19, 9.13], [-5.93, 0.41, 9.13], [-5.92, 3.01, 10.59], [-8.25, 4.8, 10.59], [-0.0, 1.3, 10.62], [-7.08, 3.9, 12.13], [-5.88, 0.41, 12.13], [-8.29, 2.19, 12.13], [-8.28, 4.79, 13.62], [-5.89, 3.02, 13.62], [-7.08, 1.3, 13.61], [-9.44, 3.91, 15.11], [-8.23, 2.19, 15.17], [-5.94, 0.42, 15.18], [-5.92, 3.02, 16.59], [-8.24, 4.81, 16.58], [-9.44, 1.31, 16.74], [-7.08, 3.93, 18.17], [-6.09, 0.45, 18.13], [-8.08, 2.2, 18.11], [-0.54, 1.15, 30.79], [-3.03, 2.5, 30.8], [-0.54, 3.84, 30.79], [-2.93, 5.1, 30.9], [-3.76, 1.18, 28.73], [-1.43, 5.1, 28.73], [-3.76, 3.81, 28.73], [-1.41, 2.49, 28.72], [-2.25, 3.8, 26.61], [-9.33, 2.49, 26.61], [-2.25, 1.19, 26.61], [-9.33, 5.1, 26.62], [-0.73, 1.21, 24.5], [-3.08, 2.5, 24.51], [-0.7, 3.82, 24.49], [-3.08, 5.1, 24.48], [-3.93, 1.22, 22.4], [-1.54, 5.11, 22.35], [-3.89, 3.81, 22.33], [-1.56, 2.53, 22.39], [-2.35, 3.81, 20.14], [-0.07, 2.47, 20.26], [-2.41, 1.19, 20.34], [-4.84, 2.47, 20.25], [-5.26, 3.75, 30.79], [-7.75, 5.1, 30.8], [-5.26, 1.23, 30.79], [-7.65, 2.5, 30.9], [-8.48, 3.78, 28.73], [-6.15, 2.49, 28.73], [-8.48, 1.21, 28.73], [-6.13, 5.1, 28.72], [-6.97, 1.19, 26.61], [-4.6, 5.1, 26.61], [-6.97, 3.79, 26.61], [-4.61, 2.49, 26.62], [-5.43, 3.8, 24.5], [-7.79, 5.09, 24.49], [-5.45, 1.18, 24.5], [-7.8, 2.49, 24.52], [-8.6, 3.75, 22.35], [-6.27, 2.5, 22.43], [-8.67, 1.16, 22.44], [-6.26, 5.09, 22.35], [-7.19, 1.3, 20.4], [-4.6, 5.09, 20.25], [-7.07, 3.86, 20.16], [-9.39, 5.08, 20.25]], "largest_force_eV_per_A": 0.018}, "run_times": ["structure search with the learned potential PET-MAD and D3 (96 atoms): 113 s on 16 vCPUs (Intel Xeon).", "r²SCAN+rVV10 relaxation of a slab in our DFT code, 5 runs (48 to 96 atoms): 60 to 234 s each on 16 vCPUs (Intel Xeon).", "r²SCAN+rVV10 single point of a slab in our DFT code, 5 runs (48 to 96 atoms): 36 to 311 s each on 16 vCPUs (Intel Xeon)."]}